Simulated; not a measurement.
{"formula": "Zn2OS", "space_group": "I-42d", "property": "Bader charges", "method": {"name": "r²SCAN, with Bader's analysis of the density", "program": "our DFT code", "known_error": "In our tests on over 100 crystals, our DFT code's and VASP's mean charges of an element differed by 0.01 e in the median, and by about 0.3 e at most, in perchlorates, where our DFT code's match a calculation with all the electrons."}, "notes": ["A Bader charge is not an oxidation state: in a salt it's usually smaller, and in an alloy it also counts how the atoms share the space.", "Our own script averages the atoms' charges, and gives any maximum of the density on a bond between two like atoms of a non-metal or metalloid to those atoms.", "The remaining notes are on the crystal's structure and ground state.", "The gap of an oxide of Zn, Cd, In or tetravalent Sn in r²SCAN is often half the real one."], "values": {"mean_charges_e": {"Zn": 1.12, "O": -1.27, "S": -0.98}, "mean_basin_volumes_Å3": {"Zn": 11.7, "O": 13.5, "S": 24.0}}, "structure": {"cell": {"a": 4.958, "c": 9.901}, "sites": [["Zn", "8d", 0.1943, 0.25, 0.125], ["O", "4a", 0, 0, 0], ["S", "4b", 0, 0, 0.5]], "relaxed_in": "r²SCAN", "starting_structure": "a calculated one from the Open Quantum Materials Database"}, "ground_state": {"method": "r²SCAN", "program": "our DFT code", "energy_above_hull_meV_per_atom": 65, "magnetic_order": "none"}, "run_times": {"this_property": ["Our DFT code, r²SCAN single point with Bader charges (8 atoms, 400 k-points): 11 s on 4 vCPUs (AMD EPYC)."]}}